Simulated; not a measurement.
{"formula": "FePt3", "space_group": "Pmmm", "property": "magnetocrystalline anisotropy and orbital moments", "method": {"name": "r²SCAN with spin–orbit coupling, in the projected form, by second variation, summed by tetrahedra", "program": "dft", "known_error": "On 20 ferromagnetic metals in our tests, given their measured structures and orders, it had the measured easy direction for 16 and the anisotropy constant within a factor of two for 10, but another order can reverse its sign. r²SCAN has no unique form for spins that can tilt. On 60 random magnets with small cells, in the DFT code but with smearing, older PAW data and coarser k-meshes, the spin–orbit part in its multicollinear form, which we trust less, differed from the projected form's by a median of 21%, and had the other sign for 6. In the projected form, second variation came within 10% of self-consistent runs for 56 of the 58 of those that had both."}, "notes": ["With so heavy an element, second variation can be a third off a self-consistent result.", "The anisotropy is for 0 K, and includes the dipolar energy. We haven't tested the orbital moments against measurements.", "An element's sites are numbered as they come in the structure.", "The remaining notes are on the crystal's structure and ground state.", "r²SCAN puts the magnetic metals Cr, Fe and Co too low in energy beside many of their compounds, so one that has been made can seem unstable, most of all where that element is among its competing phases.", "r²SCAN can give a metal moments that are too large, or that the real one lacks, and can choose the wrong order."], "caution": "Some of these results are doubtful; see the notes after them.", "structure": {"cell": {"a": 2.741, "b": 3.828, "c": 5.606}, "sites": [["Fe", "1a", 0, 0, 0], ["Pt", "1c", 0, 0, 0.5], ["Pt", "2t", 0.5, 0.5, 0.2402]], "relaxed_in": "r²SCAN", "starting_structure": "a calculated one from the Alexandria database"}, "values": {"anisotropy_constant_MJ_per_m3": 0.2, "anisotropy_energy_meV_per_magnetic_atom": 0.073, "hard_axis": "a", "direction_is_clear_of_the_k_point_error": false, "spin_magnetisation_T": 0.85, "orbital_moments_μB": {"spins along b": {"Fe": 0.064, "Pt1": 0.051, "Pt2": 0.07}, "spins along c": {"Fe": 0.085, "Pt1": 0.062, "Pt2": 0.075}}}, "measured": ["Measured on FePt3 (chemically disordered, Fm-3m): magnetic anisotropy constant 0.006 MJ/m³ (film, uniaxial Ku, disordered by ion irradiation).", "Measured on Pt3Fe (disordered, Fm-3m): saturation moment per atom 1 μB (disordered by plastic deformation, 24.9 at.% Fe).", "Measured on Fe0.25Pt0.75 (alloy, Fm-3m): saturation moment per atom 0.94 μB (4.2 K, magnetization)."], "ground_state": {"method": "r²SCAN", "program": "dft", "energy_above_hull_meV_per_atom": 73, "magnetic_order": "ferromagnetic"}, "notes_on_the_results": {"notes": ["Spin–orbit coupling is added to the collinear state by second variation. In r²SCAN the spin moments within atomic spheres are Fe 3.44, Pt1 0.25, Pt2 0.37 μB. The magnetic atoms are taken to be those of Fe.", "The easiest direction comes out as b. Spins along c cost 0.073 meV per magnetic atom more, and along a, the hardest, 3.683. The barrier between the first two is K = 0.20 MJ/m³, to within about 0.36 from the k-points and how they are summed. K is too near its error, so which direction is easier isn't settled.", "In meV per magnetic atom, the energy along c less that along b is made of −0.130 from spin–orbit coupling in second variation with smearing, +0.170 from removing the smearing and +0.032 from the dipolar fields between the atoms (without a sample's shape). Half the change in each element's spin–orbit energy is Fe −0.438, Pt +0.003. That splits what two elements cause together equally between them, and would add up to the first part if second order were exact. Here the shares add up to −0.435, which is far from it, so they are at best a rough guide to which element causes the anisotropy.", "Orbital moments are means over a site's atoms, projected on orthogonalised (Löwdin) atomic orbitals, in second variation, and positive where parallel to the atom's spin.", "The anisotropy field 2|K|/M would be 0.59 T and the hardness 0.59, but no field, magnetic hardness or energy product is given as a value, since K's sign isn't settled.", "The dipolar part is summed over the spin density of the run without spin–orbit coupling. It leaves out each atom's field on itself, taking an atom to be all the points that lie nearest to it.", "In its projected form, r²SCAN sees the spin density only along the direction that is being tested, so a tilt of the spins away from that direction has no exchange field.", "The finest k-mesh has 24,192 points. The directions' energies are summed on it by tetrahedra, which have no smearing but converge more slowly with the k-mesh. The density, the spin and orbital moments and the elements' shares have a Gaussian smearing of 0.1 eV. The PAW data and the cutoff, of 627 eV, are the defaults of the DFT code.", "The remaining notes are on the crystal's structure and ground state.", "The crystal lies 73 meV per atom above another structure of this formula, a measured one (COD 9013737) in space group Pm-3m."]}, "run_times": {"this_property": ["r²SCAN single point (4 atoms, 896 k-points, spin-polarised): 50 s on 4 vCPUs (Intel Xeon).", "NumPy and SciPy, dipolar sum over the spin density: 2 s on 4 vCPUs (Intel Xeon).", "r²SCAN single point with force-theorem magnetic anisotropy, continued from the converged state, 2 runs (4 atoms, 896 k-points, spin-polarised): 6.3 min (7,168-point k-mesh for the non-self-consistent bands) and 13 min (24,192-point k-mesh for the non-self-consistent bands) on 4 vCPUs (Intel Xeon).", "Together these used 80 vCPU-minutes."]}}